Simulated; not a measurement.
{"property": "adsorption energy beyond DFT", "adsorbate": "H2O", "adsorbate_name": "water", "adsorbate_formula": "H2O", "surface": "bare bixbyite In₂O₃(111)", "series": ["Adsorption of the hydrides of C, N, O and F on bare bixbyite In₂O₃(111), changing the element", "Adsorption of water and the alcohols, ROH, on bare bixbyite In₂O₃(111), changing the group R", "Adsorption of OHx on bare bixbyite In₂O₃(111), changing the number of H", "Adsorption of oxidants on bare bixbyite In₂O₃(111), changing the oxidant", "Adsorption of H2O on bare oxides, changing the oxide", "Adsorption of H2O on bixbyite In₂O₃(111), changing how the surface is ended"], "definition": "The energy of the slab with one adsorbate, less those of the relaxed clean slab and the free adsorbate, so that a negative one means binding. It has no zero-point, thermal or spin–orbit term.", "slab": "The slab was cut from the bulk crystal, with 3 trilayers, of which the lowest is held. Its back is bare and relaxed. Its cell has 72 O and 48 In, and one adsorbate on one side, which is 0.56 per nm².", "structures": "A value beyond DFT is from single points on r²SCAN+rVV10's lattice and structures, and not at its own minimum. The structure with the adsorbate is the lowest found in which it stays whole, from poses that learned potentials proposed. Its O is bonded to 1 In of the surface. It donates 1 hydrogen bond.", "methods": {"RPA": "Exact exchange and the RPA's correlation on PBEsol's orbitals, with PAW, cutoffs of 570 eV for the orbitals and 200 eV for the response, and the DFT code's own corrections for that cutoff and for the mesh. It takes the whole slab, without spin, in a cell 20 Å high, with the Γ point, and the free adsorbate in a box. rSE adds renormalised single excitations.", "the functionals": "Plane-wave PAW DFT, with a dipole correction and Gaussian smearing of 0.01 eV, extrapolated to none. r²SCAN+rVV10 relaxed the slabs at a cutoff of 570 eV with the Γ point. rev-vdW-DF2, RPBE-D3, HSE06-D3 and ωB97M-V are self-consistent single points on those structures, at 510 eV (570 for ωB97M-V). D3 is the dftd3 library's, with zero damping for RPBE and Becke–Johnson damping for HSE06. The free adsorbate is in a box, at Γ. The DFT code's cutoffs are the middle of a smooth edge, and its single points have its search for lower electronic states. The slab's runs have no spin, and that with the adsorbate was tested for a magnetic state."}, "known_errors": {"beyond DFT": "Against 25 measured energies of small molecules on bare MgO, TiO₂ and ZnO, RPA+rSE erred by 0.15 eV (24%) on average, nearly all by binding too strongly, which met our marks; RPA erred by 0.09 eV (15%) on average, which met our marks; r²SCAN+rVV10 erred by 0.12 eV (20%) in the same cases. In 76 adsorptions on covalent faces, mostly weak ones (with a median of 0.4 eV), correcting a cluster to CCSD(T) moved RPA+rSE by 0.03 eV (6%) on average, and the RPA alone lay 0.09 eV (17%) from the result. In tests of convergence alone, a finer mesh or a higher response cutoff moved the RPA by 0.01 eV (1%) on average.", "the functionals": "Against 25 measured energies of small molecules on bare MgO, TiO₂ and ZnO, r²SCAN+rVV10 passed our check. It missed them by 0.12 eV on average (20% of their mean), always binding too strongly, and changes between like cases by 0.08 eV (23%). The other methods' errors in the energies were 9% in rev-vdW-DF2, 17% in RPBE-D3, 24% in HSE06-D3 and 19% in ωB97M-V. In 76 adsorptions of molecules on silicon and, less often, its oxide and nitride, mostly weak ones, the mean differences from our values corrected to CCSD(T) were 8% (0.05 eV) for r²SCAN+rVV10, 10% for rev-vdW-DF2, 12% for ωB97M-V, 15% for RPBE-D3 and 17% for HSE06-D3. In 70 random cases, two searches that were at least as thorough as this one differed by over 0.05 eV in five (by up to 1.2 eV, or about 50%), and in a sixth only one of them found a minimum with the molecule whole. So a lower structure is missed in a few per cent or more. In 25 cases, 1.3 to 2 times the area moved the energy by 0.02 eV on average (1%), and 0.19 at most. In 27 cases on nine crystalline faces, a slab half as thick again moved it by 0.01 eV on average (1%) and 0.08 at most, but on rutile TiO₂(110) the thickness moved it by up to 0.3 eV (12%)."}, "adsorption_energy_eV": {"RPA+rSE": -0.88, "RPA": -0.8, "r²SCAN+rVV10": -1.0, "rev-vdW-DF2": -0.83, "RPBE-D3": -0.68, "HSE06-D3": -0.92, "ωB97M-V": -0.95}, "agreement": "All the methods agree on the sign.", "parts_of_RPA+rSE_eV": {"without_correlation": -0.47, "RPA_correlation": -0.33, "single_excitations": -0.08}, "structure": {"about": "In Å, from the slab's nearest atom, with z along the outward normal.", "cell_ang": [[14.324, 0.0, 0.0], [-7.162, 12.405, 0.0], [0.0, 0.0, 25.0]], "adsorbate": ["O -2.22 0.42 1.17", "H -1.26 0.11 1.12", "H -2.23 1.13 1.82"], "nearest_atoms_of_the_slab": ["O 0.00 0.00 0.00", "In -1.60 1.18 -0.96", "O -1.71 3.27 -0.38", "O -1.93 -0.73 -1.88", "In -0.07 -1.82 -1.14", "O -3.57 1.71 -1.66", "In 1.73 0.99 -0.82", "O -1.62 -3.17 -0.53", "In -3.34 -2.30 -1.34", "O 0.10 1.93 -2.06"]}, "run_times": ["the RPA on PBEsol's orbitals, in the DFT code, 2 runs (120 to 123 atoms): 85 to 92 s each on one H200.", "the RPA on PBEsol's orbitals, for the free adsorbate, in the DFT code (3 atoms): 14 s on one H200."]}